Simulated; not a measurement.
{"formula": "Y5Ru4Zn", "space_group": "P4/mmm", "property": "optical response and colour of a metal", "method": {"name": "r²SCAN", "program": "dft", "known_error": "In our tests on 21 metals, its reflectance near 633 nm missed the measured one by 4 percentage points in the median, but by 19 to 28 in copper, TiN and AuAl₂, and in an earlier test by 38 in VN."}, "notes": ["The spectrum is that of independent particles, without local fields or spin–orbit coupling. The free electrons' damping isn't calculated, but taken as 0.1 eV. The transitions between bands are smeared by 0.1 eV, and their lifetimes, which would smooth peaks and dips, are left out.", "A reflectance is a flat surface's at normal incidence, and the colour is that of its mirror reflection in daylight. They and ε are means over polarisations. The film is free-standing and has that mean ε, and the sunlight is AM1.5G. The sphere is far smaller than the wavelength, and a value for a range is a mean over photon energy. The dip is the lowest clear local minimum from 390 to 750 nm, and its place is only rough.", "The lowest plasmon is taken as the first energy at which ε₁ rises through zero with an ε₂ under 2, or under 5 if that zero is sharp. The strongest peak of energy loss can lie far higher. Over 8 eV ε₁ often grazes zero, so the plasmon can be many eV wide, and another zero could have counted. Its energy hasn't been tested against measurement."], "values": {"unscreened_plasma_energy_of_free_electrons_eV": 5.54, "least_unscreened_plasma_energy_over_polarisations_eV": 5.2, "polarisation_of_plasmon_and_onset": "none, as they are those of the mean ε", "lowest_plasmon_eV": 11.77, "interband_onset_eV": null, "reflectance_percent": {"450 nm": 38, "550 nm": 46, "633 nm": 50, "650 nm": 51}, "permittivity_at_633_nm": {"ε1": -1.6, "ε2": 14}, "dip_in_reflectance": {"wavelength_nm": 420, "reflectance_percent": 37}, "interband_ε2": {"0.5 eV": 40, "0.75 eV": 14, "1 eV": 13, "1.25 eV": 15, "1.5 eV": 14, "2 eV": 13, "3 eV": 10, "5 eV": 9.4}, "plasmonic_quality_−ε1/ε2_at_633_nm": 0.12, "colour_CIELAB": {"L*": 73, "a*": 1, "b*": 9, "C*": 9}, "sunlight_absorbed_by_an_opaque_piece_percent": 42, "daylight_through_a_10_nm_film_percent": 35, "width_of_hyperbolic_range_eV": 0.0, "absorption_of_a_small_sphere_in_water_um2_per_um3": {"400 to 700 nm": 19, "700 to 1350 nm": 7.8}, "mean_interband_ε2_from_800_to_2500_nm": 16}, "structure": {"cell": {"a": 3.415, "c": 17.319}, "sites": [["Y", "1a", 0, 0, 0], ["Y", "2g", 0, 0, 0.1943], ["Y", "2g", 0, 0, 0.3879], ["Ru", "2h", 0.5, 0.5, 0.0981], ["Ru", "2h", 0.5, 0.5, 0.2961], ["Zn", "1d", 0.5, 0.5, 0.5]], "relaxed_in": "r²SCAN", "starting_structure": "a calculated one from the Alexandria database"}, "ground_state": {"method": "r²SCAN", "program": "dft", "energy_above_hull_meV_per_atom": 16, "magnetic_order": "none"}, "notes_on_the_results": {"notes": ["The free electrons' plasma energy is 5.54 eV (5.7 across c and 5.2 along c). The mean ε₁ first rises through zero at 2.34 eV, but with an ε₂ of 11 that is too damped to count as a plasmon. The lowest zero that is sharp, or has little loss, is the plasmon at 11.77 eV.", "Up to 8 eV, the mean ε₂ of the transitions between bands has a local peak of 16 at 4.1 eV. It is already over 1 at 0.3 eV, the lowest energy that is looked at, so no onset is given. A clear window, in which it stays under 1 just above the plasmon, is looked for only where the plasmon lies under 5 eV.", "At 633 nm, depending on the polarisation, it reflects 51% across c and 47% along c, a contrast of 4 points.", "The absorption of a small sphere of it in water has no strong, clear peak between 0.5 and 5 eV, but rises to 56 μm² per μm³ by 5 eV. The sphere's plasmon needs ε₁ near −3.5 and a small ε₂.", "From 2.17 eV to 2.42 eV, ε₁ is negative for one polarisation and positive for another. But to count as hyperbolic it has to be larger in size than ε₂ in both, and no such range is 0.05 eV wide. Within that stretch it comes nearest at 2.27 eV, where ε is −0.93 + 12i across c and 0.82 + 11i along c."]}, "run_times": {"this_property": ["r²SCAN single point with independent-particle optics (10 atoms, 324 k-points, 162-point k-mesh for the optics, 172 bands, k·p interpolation between the k-points): 2.0 min on 4 vCPUs (AMD EPYC)."]}}